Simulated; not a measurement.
{"formula": "KSb5S8", "space_group": "Pc", "property": "relaxed structure and ground state", "method": {"name": "B3LYP", "program": "dft", "in_general": "The crystal is relaxed with density functional theory in a plane-wave PAW code, using B3LYP, a hybrid functional that was fitted to molecules, with a fifth of exact exchange, with spin. DFT starts from a learned potential's guess (PET-MAD or PET-OMat) where that lies near the starting structure, and from the starting structure too where the guess goes far. A few collinear magnetic orders are tried wherever a moment survives, and the relaxation keeps the starting symmetry unless such an order lowers it. All this is at 0 K, for perfectly ordered crystals, without zero-point energy, spin–orbit coupling, a Hubbard U or long-range dispersion forces. Here r²SCAN relaxes each crystal first and searches its magnetic orders. B3LYP then relaxes it again on a coarser k-mesh, and its energy is corrected to the usual mesh by the change that r²SCAN shows between the two. In HSE06, where we tested it, that leaves an error of about 2 meV per atom in an insulator, and up to 20 in a metal. Where both functionals give a crystal no moments and a gap of over 0.15 eV, and r²SCAN shows that the coarser mesh displaces its structure, that is corrected in the same way."}, "structure": {"cell": {"a": 9.279, "b": 20.912, "c": 13.466, "beta": 134.83}, "sites": [["K", "2a", 0, 0.0543, 0], ["K", "2a", 0.0753, 0.4555, 0.2784], ["Sb", "2a", 0.1141, 0.1132, 0.7492], ["Sb", "2a", 0.3687, 0.2592, 0.2831], ["Sb", "2a", 0.3684, 0.2463, 0.5997], ["Sb", "2a", 0.4669, 0.3704, 0.0713], ["Sb", "2a", 0.5453, 0.0442, 0.4758], ["Sb", "2a", 0.5293, 0.4767, 0.7308], ["Sb", "2a", 0.7459, 0.1383, 0.3443], ["Sb", "2a", 0.8021, 0.2261, 0.042], ["Sb", "2a", 0.9361, 0.2884, 0.8499], ["Sb", "2a", 1.0255, 0.3558, 0.5563], ["S", "2a", 0.1374, 0.1694, 0.2243], ["S", "2a", 0.0981, 0.3901, 0.8679], ["S", "2a", 0.1023, 0.0996, 0.5621], ["S", "2a", 0.1584, 0.4667, 0.5898], ["S", "2a", 0.3266, 0.2897, 0.7493], ["S", "2a", 0.3914, 0.2423, 0.1182], ["S", "2a", 0.4555, 0.0711, 0.958], ["S", "2a", 0.5162, 0.4066, 0.2691], ["S", "2a", 0.5916, 0.3324, 0.64], ["S", "2a", 0.5605, 0.0369, 0.2999], ["S", "2a", 0.5341, 0.4917, 0.0577], ["S", "2a", 0.6975, 0.1929, 0.4795], ["S", "2a", 0.6993, 0.1765, 0.8379], ["S", "2a", 0.9468, 0.3246, 0.0344], ["S", "2a", 0.9075, 0.0165, 0.6954], ["S", "2a", 1.0367, 0.3153, 0.3923]], "relaxed_in": "B3LYP", "starting_structure": "a calculated one from the Materials Project", "before_relaxation": {"space_group": "Pc", "cell": {"a": 8.375, "b": 19.658, "c": 12.339, "beta": 131.91}, "sites": [["K", "2a", 0, 0.0506, 0], ["K", "2a", 0.0701, 0.4425, 0.2672], ["Sb", "2a", 0.0694, 0.1277, 0.739], ["Sb", "2a", 0.2727, 0.2591, 0.261], ["Sb", "2a", 0.2852, 0.2284, 0.5671], ["Sb", "2a", 0.4382, 0.3729, 0.059], ["Sb", "2a", 0.4984, 0.0451, 0.4709], ["Sb", "2a", 0.4991, 0.4591, 0.72], ["Sb", "2a", 0.6744, 0.1516, 0.2994], ["Sb", "2a", 0.695, 0.2163, 0.0095], ["Sb", "2a", 0.8708, 0.2893, 0.8156], ["Sb", "2a", 0.9265, 0.3507, 0.5367], ["S", "2a", 0.0456, 0.1606, 0.2173], ["S", "2a", 0.0553, 0.4003, 0.8542], ["S", "2a", 0.0817, 0.1117, 0.5479], ["S", "2a", 0.1004, 0.459, 0.5546], ["S", "2a", 0.2536, 0.2793, 0.734], ["S", "2a", 0.3062, 0.2233, 0.0896], ["S", "2a", 0.4256, 0.0807, 0.9591], ["S", "2a", 0.4696, 0.4059, 0.2628], ["S", "2a", 0.5157, 0.341, 0.6089], ["S", "2a", 0.5184, 0.037, 0.2827], ["S", "2a", 0.5389, 0.4934, 0.0532], ["S", "2a", 0.6364, 0.1969, 0.4676], ["S", "2a", 0.6543, 0.1684, 0.8114], ["S", "2a", 0.8676, 0.3228, 0.0107], ["S", "2a", 0.8795, 0.0176, 0.6876], ["S", "2a", 0.9205, 0.2935, 0.3573]]}}, "values": {"volume_Å3_per_atom": 33.09, "density_g_per_cm3": 3.24, "band_gap_eV": 2.89, "least_direct_gap_eV": 2.92, "magnetic_order": "none"}, "notes_on_the_results": {"notes": ["Relaxed KSb₅S₈: space group Pc, 56 atoms in the primitive cell, 33.09 Å³ per atom, 3.24 g/cm³", "Neighbours: K1 has 7 S at 3.24 to 3.73 Å. K2 has 7 S at 3.30 to 3.77 Å [1 more S at 4.30 Å]. Sb1 and Sb7 have 4 S (3 at 2.44 to 2.55 and 1 at 3.27 to 3.33 Å) [SbS₃ trigonal pyramid]. Sb2 has 4 S (3 at 2.40 to 2.62 and 1 at 3.15 Å) [SbS₃ trigonal pyramid; 1 more S at 3.43 Å]. Sb3 and Sb4 have 4 S at 2.48 to 2.95 Å [SbS₄, all to one side, with angles of 85 to 172°]. Sb5, Sb6, Sb8 and Sb10 have 3 S at 2.42 to 2.52 Å [SbS₃ trigonal pyramid]. Sb9 has 5 S (3 at 2.51 to 2.53 and 2 at 3.14 to 3.21 Å) [SbS₃ trigonal pyramid]. S1, S2, S3 and S16 have 2 Sb at 2.44 to 2.69 Å (90 to 103° apart) and 1 K at 3.29 to 3.44 Å. S4, S10 and S15 have 2 Sb at 2.48 to 2.52 Å (102 to 117° apart) and 2 K at 3.47 to 3.73 Å. S5, S8 and S9 have 2 Sb at 2.48 to 2.52 Å (93 to 101° apart). S6 has 4 Sb (1 at 2.40 and 3 at 2.95 to 3.27 Å). S7 has 2 Sb at 2.48 and 2.51 Å (122° apart). S11 has 2 Sb at 2.45 and 2.65 Å (92° apart) and 2 K at 3.30 and 3.69 Å. S12 has 4 Sb (2 at 2.44 to 2.62 and 2 at 3.33 to 3.40 Å, the nearest two 101° apart). S13 has 3 Sb (1 at 2.42, 1 at 2.82 and 1 at 3.14 Å) and 1 K at 3.24 Å. S14 has 3 Sb (1 at 2.50, 1 at 2.53 and 1 at 3.15 Å, the nearest two 98° apart) and 1 K at 3.77 Å. The shortest Sb–Sb distance is 3.62 Å.", "DFT ends in this structure both from the starting structure and from a learned potential's guess. Those two relaxations were in r²SCAN, from whose result B3LYP went on.", "Elemental Sb couldn't be calculated in B3LYP, so there is no formation energy.", "Magnetism: no moments.", "r²SCAN had relaxed the crystal to 27.13 Å³ per atom.", "Band gap (B3LYP): 2.89 eV, indirect, from a point near k = (0.13, 0.17, 0.34) to the zone-boundary point k = (0, 0.5, 0). The least direct gap is 2.92 eV, at the zone-boundary point k = (0, 0.5, 0). On this structure r²SCAN's gap is 2.01 eV, and its least direct gap is 2.04 eV. Here k is in the reciprocal axes of the conventional cell."]}, "run_times": {"this_calculation": ["The learned potential PET-MAD, first guess at the structure, which DFT may not use (56 atoms): 15 s on 4 vCPUs (Intel Xeon).", "r²SCAN single point, 5 runs (56 atoms): from 14 s (4 k-points) to 57 s (24 k-points) on 16 vCPUs, summing to 3.5 min.", "r²SCAN relaxation, 2 runs (56 atoms): 50 s (8 k-points, 8 steps) and 62 s (6 k-points, 9 steps) on 16 vCPUs (AMD EPYC).", "B3LYP relaxation, 2 runs (56 atoms, 4 k-points): 2.5 min (2 steps) and 7.3 min (12 steps) on 32 vCPUs.", "r²SCAN single point with band energies, 3 runs (56 atoms, 8 k-points): from 50 s (bands at 19 k-points) to 94 s (bands at 47 k-points) on 16 vCPUs (AMD EPYC), summing to 3.8 min.", "B3LYP single point with band energies (56 atoms, 4 k-points, bands at 3 k-points): 3.8 min on 32 vCPUs (AMD EPYC).", "Together these used 9.7 vCPU-hours."]}}